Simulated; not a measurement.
{"formula": "BaLa2ZnS5", "space_group": "I4/mcm", "property": "vacancy", "of": {"defect": "Zn vacancy", "charge": 0}, "method": {"name": "r²SCAN supercell, relaxed in a fixed cell", "program": "dft", "known_error": "In 25 pure metals the vacancy's energy was 0.3 eV from the measured one on average and up to 1.1 eV off, and five vacancies other than O's in compounds with a gap were 0.2 to 1.1 eV too low; no alloy or metallic compound was checked, and of magnetic compounds only two oxides, whose O vacancies were 0.3 and 0.9 eV too high."}, "notes": ["It is in a supercell of 72 atoms that repeats every 11.3 Å.", "In the compound the chemical potential of Zn is at most its element's, and wherever it is lower, the vacancy costs less by as much.", "Only the neutral defect was calculated, though in a crystal with a gap a charged one may cost less.", "The remaining notes are on the crystal's structure and ground state.", "The gap in r²SCAN is typically 20 to 30% too narrow, by our tests."], "caution": "Some of these results are doubtful; see the notes after them.", "values": {"formation_energy_with_its_atom_put_in_its_element_eV": 3.15, "element_as": "hcp Zn (space group P6_3/mmc)", "change_of_net_moment_muB": 0.0}, "structure": {"cell": {"a": 8.009, "c": 13.671}, "sites": [["Ba", "4a", 0, 0, 0.25], ["La", "8h", 0.1632, 0.6632, 0], ["Zn", "4b", 0, 0.5, 0.25], ["S", "4c", 0, 0, 0], ["S", "16l", 0.1495, 0.6495, 0.3633]], "relaxed_in": "r²SCAN", "starting_structure": "a measured one from the Crystallography Open Database"}, "ground_state": {"method": "r²SCAN", "program": "dft", "energy_above_hull_meV_per_atom": 0, "magnetic_order": "none"}, "notes_on_the_results": {"notes": ["With no atom moved, it would take 4.22 eV in a run without spin, and perhaps far less with spin.", "Relaxing moves the nearest atoms: 4 S by between 0.49 Å inwards and 0.05 Å outwards. The only distance that shortens by 0.4 Å or more, to under 3.6 Å, is S–S, from 3.39 to 2.09 Å.", "The crystal's gap in r²SCAN is 1.86 eV, and the vacancy leaves no level deep in it, and no free electrons or holes.", "A learned potential (PET-OMat) gave DFT its first guess. It also pushed the atoms around this vacancy to look for other minima, and the lowest that it reached in that way led DFT to the form that counts. Such a search can miss a still lower one. Two further starting structures for DFT had a new bond between two of the vacancy's anions. Those gave no clearly lower form. Also relaxed: the same site from its first guess, 0.65 eV higher (its largest move is Ba's 0.13 Å); the same site from a starting structure with bonded anions, 1.12 eV higher (its largest move is S's 0.90 Å and its shortest new contact is S–S at 2.13 Å)."]}, "run_times": {"this_property": ["The learned potential PET-OMat, relaxations of a supercell with a vacancy (71 atoms, 1 defect position): 39 s on 16 vCPUs (AMD EPYC).", "r²SCAN relaxation in a fixed cell, 5 runs (4 k-points): from 19 s (71 atoms, 4 steps) to 33 s (71 atoms, 9 steps) on 16 vCPUs (AMD EPYC), summing to 2.2 min.", "r²SCAN single point, 9 runs (71 atoms): from 20 s (8 k-points) to 36 s (4 k-points, spin-polarised) on 16 vCPUs (AMD EPYC), summing to 4.6 min.", "r²SCAN single point, 3 runs: from 10 s (18 atoms, 16 k-points) to 48 s (71 atoms, 4 k-points) on 4 vCPUs (AMD EPYC), summing to 69 s.", "Together these used 2.1 vCPU-hours.", "Its runs, timed or not, include those on the perfect crystal, but not any shared ones behind its element's energy."]}}